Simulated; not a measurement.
{"formula": "Cs2GeTe3O12", "space_group": "R-3m", "property": "refractive index and optical absorption", "method": {"name": "r²SCAN by independent particles, moved to HSE06's gap, without excitons, local fields, phonons or spin–orbit coupling", "program": "dft", "known_error": "In our tests on 54 crystals with direct gaps over 1.2 eV, it missed the refractive index measured below the gap by 3% on average, while Abbe numbers were about a quarter too high, and absorption near the edge was often only half the measured."}, "notes": ["If p, d or f levels of Te form a band edge, spin–orbit coupling mixes them, which can brighten a weak or forbidden transition, though not one that parity forbids, and can shrink the spread between polarisations.", "The onsets share the error of HSE06's gap. In our tests on 31 oxides and halides of Zn, Cd, Ga, In, Ge, Sn or Sb, HSE06's gap was nearly always narrower than the measured one, by 0.55 eV on average.", "The remaining notes are on the crystal's structure and ground state.", "The gap in r²SCAN is typically 20 to 30% too narrow, by our tests."], "structure": {"cell": {"a": 7.2, "c": 17.03}, "sites": [["Cs", "6c", 0, 0, 0.3713], ["Ge", "3a", 0, 0, 0], ["Te", "9d", 0.5, 0, 0.5], ["O", "18h", 0.1275, 0.8725, 0.9398], ["O", "18h", 0.1301, 0.8699, 0.1938]], "relaxed_in": "r²SCAN", "starting_structure": "a calculated one from the Materials Project"}, "values": {"refractive_index_at_long_wavelengths": 1.89, "electronic_permittivity": 3.59, "refractive_index_at_589_nm": 1.94, "refractive_index_at_589_nm_by_polarisation": {"across c": 1.92, "along c": 1.97}, "birefringence_at_long_wavelengths": 0.043, "birefringence_at_589_nm": 0.044, "abbe_number": null, "onset_of_direct_absorption_at_1_per_μm_eV": 3.23, "onset_above_band_gap_eV": 0.87, "onset_of_direct_absorption_at_10_per_μm_eV": 4.42, "direct_absorption_at_589_nm_per_μm": 0, "efficiency_of_an_ideal_solar_cell_0.5_μm_thick_by_direct_absorption_percent": 2.0}, "ground_state": {"method": "r²SCAN", "program": "dft", "energy_above_hull_meV_per_atom": 0, "magnetic_order": "none"}, "notes_on_the_results": {"notes": ["Every transition is moved up by 1.05 eV, which makes the least direct gap 2.65 eV, as in HSE06. The band gap in HSE06 is 2.36 eV, and without phonons nothing is absorbed between the two.", "The transition across r²SCAN's least direct gap, at Γ, is forbidden or nearly so: its Kane energy 2|p|²/m is under 0.01 eV. The first transition at that point whose mean Kane energy is 1 eV or more lies 0.57 eV higher.", "Direct absorption that is under 1 per μm, but can still matter in a thick piece, begins at the least direct gap of 2.65 eV.", "Some polarisation reaches 1 per μm at 3.21 eV, and at 3.50 eV all of them do, a spread of 0.29 eV. By axis, it is first reached at 3.21 eV across c and 3.50 eV along c.", "Up to 10 eV, the mean ε₂, smoothed by 0.1 eV, has a peak of 1.5 at 6.6 eV.", "The mean index rises by 0.0396 from 656 to 486 nm, for an Abbe number of 23.8, which doesn't count, since the crystal absorbs at or near those wavelengths.", "Sunlight (AM1.5G) offers 8.1 mA/cm² above the band gap of 2.36 eV, of which a film 500 nm thick on a mirror, with no reflection at its front, absorbs 1.1 by direct transitions. With only the radiative loss of a perfect absorber with that gap, a film's efficiency would be 2.0%."]}, "run_times": {"this_property": ["HSE06 single point with band energies (18 atoms, 4×4×4 k-mesh, bands at 1 k-point): 29 s on 16 vCPUs (AMD EPYC).", "r²SCAN single point with independent-particle optics (18 atoms, 4×4×4 k-mesh, 131 bands, k·p interpolation between the k-points): 29 s on 4 vCPUs (AMD EPYC 9R45).", "r²SCAN single point with independent-particle optics (18 atoms, 4×4×4 k-mesh, 1 k-point for the optics, 27 empty bands): 20 s on 4 vCPUs (Intel Xeon Platinum 8488C).", "Together these used 11 vCPU-minutes."]}}